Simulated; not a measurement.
{"formula": "HoRuGa3", "space_group": "Pm-3m", "property": "orbital make-up of the electronic states", "method": {"name": "r²SCAN, with Löwdin's projections of the states", "program": "our DFT code", "known_error": "In our tests on 61 crystals, our DFT code and VASP agreed within 0.05 eV on a centre and 1 point on a share nine times in ten, but another choice of orbitals often changes a share by 10 to 60% of itself, and typically moves a centre by 0.1 eV, or by 0.3 for an early metal's d and 0.7 for a metal's p."}, "notes": ["Our DFT code projects the states on free atoms' orbitals, made orthogonal by Löwdin's method, and our own script averages over energy, so counts and shares are approximate.", "A shell's centre is the mean energy of the middle 80% of its filled states, over all its element's atoms, and its marks are the means around their 10% and 90% points. Its count includes its share of the bonds, so a formally empty shell has one too.", "Energies are from the Fermi level, and states are counted down to −12 eV, or −17 for Ho 5d, Ga 4s and Ga 4p. A shell may have gaps between its marks, so its centre is a mean and needn't be a level. Weight in a distant band can pull a mark far out, and the centre too.", "Densities of states are of both spins, and are converged to about 5%, except beside narrow peaks and in dips. Those at the Fermi level are averaged over about 0.1 eV, so beside a steep edge they take in its tail.", "The rest of the states lies in shells that aren't named, such as most elements' outer s, or in no orbital, as between the atoms. Most metals' empty p shells aren't projected on, so their neighbours' counts and shares take in part of that weight.", "The d shell of Ho is wide enough to take in part of the neighbours' states, so its weight in the filled states and at the Fermi level can be too high.", "The remaining notes are on the crystal's structure and ground state.", "Ho is calculated as trivalent, with its 4f electrons held in the core, so their moment and levels are left out. Its PAW file is pslibrary's, regenerated with an added f projector that was set by agreement with VASP."], "values": {"filled_shells": {"Ho 5d": {"electrons_per_atom": 2.4, "centre_eV": -2.77, "lower_mark_eV": -6.9, "upper_mark_eV": -0.5}, "Ru 4d": {"electrons_per_atom": 7.4, "centre_eV": -2.12, "lower_mark_eV": -4.5, "upper_mark_eV": -0.7}, "Ga 4s": {"electrons_per_atom": 1.0, "centre_eV": -6.68, "lower_mark_eV": -9.4, "upper_mark_eV": -2.8}, "Ga 4p": {"electrons_per_atom": 2.0, "centre_eV": -3.28, "lower_mark_eV": -7.7, "upper_mark_eV": -0.8}}, "states_at_the_fermi_level_per_eV_per_atom": 0.32, "mean_states_per_eV_per_atom_in_ranges_from_the_fermi_level": {"−1.5 to 0 eV": 0.64, "−0.3 to 0 eV": 0.5, "0 to 0.3 eV": 0.26, "0 to 1.5 eV": 0.34}, "shares_at_the_fermi_level_percent": {"Ru 4d": 38, "Ga 4p": 32, "Ho 5d": 20, "Ga 4s": 7, "the rest": 3}, "states_at_the_fermi_level_per_eV_per_atom_of_its_element": {"Ho 5d": 0.32, "Ru 4d": 0.61, "Ga 4s": 0.036, "Ga 4p": 0.17}}, "structure": {"cell": {"a": 6.358}, "sites": [["Ho", "3c", 0, 0.5, 0.5], ["Ru", "3d", 0.5, 0, 0], ["Ga", "1b", 0.5, 0.5, 0.5], ["Ga", "8g", 0.2107, 0.2107, 0.2107]], "relaxed_in": "r²SCAN", "starting_structure": "a calculated one from the Materials Project"}, "ground_state": {"method": "r²SCAN", "program": "our DFT code", "energy_above_hull_meV_per_atom": 0, "magnetic_order_without_4f_moments": "none"}, "notes_on_the_results": {"notes": ["Within 1.5 eV of the Fermi level the density of states, per eV and atom and averaged over about 0.1 eV, is highest (1.07) at the lower end of that range. Within 1.5 eV of the Fermi level it is lowest (0.23) at +0.90 eV."]}, "run_times": {"this_property": ["Our DFT code, r²SCAN single point with density of states (15 atoms, 6×6×6 k-mesh, 11×11×11 k-mesh for the density of states): 18 s on 16 vCPUs (AMD EPYC)."]}}